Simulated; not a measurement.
{"material": "amorphous Lu₂O₃ on In₂AsP", "family": "amorphous insulators on silicon, germanium and other cubic channels", "design": {"channel": "In2AsP", "host": "Lu", "guest": null, "share": 0.3, "nitrogen": 0}, "what": "one periodic stack of amorphous Lu₂O₃ and In₂AsP(001), with two interfaces", "formula": "In48Lu58As20O99P20", "method": "A stack is periodic, with two abrupt interfaces on In₂AsP(001), and has no native oxide, interlayer, hydrogen or fixed charge. Both of the channel's faces end in In. The insulator has just enough extra anions to take the electrons of the faces' cut bonds. The channel is an unstrained, ordered cell of eight atoms, and not a random alloy. The insulator was melted and quenched between the faces by the learned potential PET-MAD, with every mass set to 25 u, under restraints that keep the channel whole, its back bonds free of anions, the anions apart and the film unpolarised. Then r²SCAN relaxed it for up to about eight steps at one k-point, with the channel's inner planes held, and lined up the two sides by the potentials at their atoms. The insulator's edges are medians over 6 cells of the glass alone, which PET-MAD quenched and r²SCAN relaxed. They are from PBE0 with 1/ε∞ of exact exchange, in one snapshot of PET-MAD's zero-point and 300 K vibrations. The channel's edges are HSE06's at r²SCAN's lattice, with the valence edge raised as spin–orbit coupling raises r²SCAN's. The code is our DFT code, but for the channel's lattice and spin–orbit shift and the glass's ε∞, which are VASP's.", "check_against_measurements": {"summary": "This method failed its check, against internal photoemission from one group on 12 channels and photoemission from seven groups on silicon. Between channels, a change in the insulator's conduction edge over the channel's valence edge was 0.68 eV off (root mean square), where 0.5 was allowed and predicting no change gives 0.70. A change of insulator was 0.69 eV off for electrons, against 0.64, and 0.87 for holes, against 0.92. Without silica, both were about twice as far off as predicting no change. Against internal photoemission, the conduction edges of insulators other than silica lay 0.5 eV too low on silicon, on average, and 0.5 eV too high on germanium. Barriers for holes were 0.7 eV too high on average, and Al₂O₃'s and HfO₂'s on silicon 0.9 to 2.3 eV too high. Nine of the alloy channels weren't compared, SiGe among them. The channel's gap, which the barrier for electrons subtracts, is unchecked, as are the density, the permittivity and the bonds.", "properties": {}}, "caveats": ["The potential feels no long-range field, and it sets where the ions near the interface end up, and so the interface's dipole. Melting eight pairs again in r²SCAN moved their mean barriers by up to 0.7 eV, and the standard errors leave that out.", "A stack has a gap if r²SCAN gives it over 0.3 eV at its one k-point. The others are averaged in, and the mean is unsound if they are the majority.", "By our own rule, a cell is partly crystallised if its cations' strongest Bragg peak is over half a perfect crystal's. Glassy ones have 0.15 to 0.4 of it, and some lie between.", "The hybrid's gaps of these glasses can miss those of real films by about 2 eV either way. Silica's is 9.9 eV against a measured 8.9 (Afanas'ev and Stesmans, 2000)."], "this_stack": {"electron_barrier_ev": 2.416, "hole_barrier_ev": 2.335, "r2scan_gap_at_one_k_point_ev": 1.478}, "mean_of_all_stacks": {"electron_barrier_ev": 2.565, "hole_barrier_ev": 2.186, "percent_with_a_gap": 100.0}, "partly_crystallised": false, "strongest_bragg_peak_of_the_cations": 0.341, "mean_atom_of_the_channel_faces": {"bonds_to_insulator_anions": 2.375, "bonds_to_insulator_cations": 0.375, "bonds_along_the_face": 0.0, "share_with_under_four_bonds": 0.0}, "largest_force_left_ev_angstrom": 0.143, "quench_ps": 13.8, "structure_from_learned_potential": {"lattice_angstrom": [[12.012, 0.0, 0.0], [0.0, 12.012, 0.0], [0.0, 0.0, 32.885]], "sites_fractional": [["In", 0.986, 0.9787, 0.461], ["In", 0.2234, 0.296, 0.4627], ["In", 0.9999, 0.4888, 0.4556], ["In", 0.2187, 0.733, 0.4604], ["In", 0.5367, 0.01, 0.4631], ["In", 0.7337, 0.2469, 0.438], ["In", 0.4797, 0.457, 0.4497], ["In", 0.7319, 0.7799, 0.4595], ["P", 0.1225, 0.3824, 0.4038], ["As", 0.3684, 0.1257, 0.4211], ["P", 0.1202, 0.8721, 0.4134], ["As", 0.3677, 0.6221, 0.4151], ["P", 0.6093, 0.3709, 0.3991], ["As", 0.8848, 0.1172, 0.41], ["P", 0.619, 0.8804, 0.4064], ["As", 0.8566, 0.6203, 0.4159], ["In", 0.0052, 0.2469, 0.3632], ["In", 0.2484, 0.0008, 0.3693], ["In", 0.9969, 0.7437, 0.3677], ["In", 0.2497, 0.5059, 0.3629], ["In", 0.4846, 0.2293, 0.3642], ["In", 0.7473, 1.0, 0.3633], ["In", 0.4982, 0.745, 0.3656], ["In", 0.7454, 0.5022, 0.3634], ["P", 0.125, 0.125, 0.3196], ["As", 0.375, 0.375, 0.3196], ["P", 0.125, 0.625, 0.3196], ["As", 0.375, 0.875, 0.3196], ["P", 0.625, 0.125, 0.3196], ["As", 0.875, 0.375, 0.3196], ["P", 0.625, 0.625, 0.3196], ["As", 0.875, 0.875, 0.3196], ["In", 0.004, 0.0, 0.2739], ["In", 0.246, 0.25, 0.2739], ["In", 0.004, 0.5, 0.2739], ["In", 0.246, 0.75, 0.2739], ["In", 0.504, 0.0, 0.2739], ["In", 0.746, 0.25, 0.2739], ["In", 0.504, 0.5, 0.2739], ["In", 0.746, 0.75, 0.2739], ["P", 0.125, 0.375, 0.2283], ["As", 0.375, 0.125, 0.2283], ["P", 0.125, 0.875, 0.2283], ["As", 0.375, 0.625, 0.2283], ["P", 0.625, 0.375, 0.2283], ["As", 0.875, 0.125, 0.2283], ["P", 0.625, 0.875, 0.2283], ["As", 0.875, 0.625, 0.2283], ["In", 0.004, 0.25, 0.1826], ["In", 0.246, 0.0, 0.1826], ["In", 0.004, 0.75, 0.1826], ["In", 0.246, 0.5, 0.1826], ["In", 0.504, 0.25, 0.1826], ["In", 0.746, 0.0, 0.1826], ["In", 0.504, 0.75, 0.1826], ["In", 0.746, 0.5, 0.1826], ["P", 0.125, 0.125, 0.137], ["As", 0.375, 0.375, 0.137], ["P", 0.125, 0.625, 0.137], ["As", 0.375, 0.875, 0.137], ["P", 0.625, 0.125, 0.137], ["As", 0.875, 0.375, 0.137], ["P", 0.625, 0.625, 0.137], ["As", 0.875, 0.875, 0.137], ["In", 0.9975, 0.0044, 0.0927], ["In", 0.2507, 0.2502, 0.0905], ["In", 0.9965, 0.5116, 0.091], ["In", 0.2467, 0.7486, 0.0924], ["In", 0.5049, 0.003, 0.0893], ["In", 0.737, 0.2577, 0.0913], ["In", 0.5062, 0.4953, 0.0896], ["In", 0.7452, 0.7532, 0.0909], ["P", 0.1271, 0.3901, 0.0488], ["As", 0.3988, 0.1481, 0.0425], ["P", 0.1306, 0.8844, 0.0493], ["As", 0.3601, 0.6086, 0.0449], ["P", 0.6373, 0.3909, 0.0369], ["As", 0.8504, 0.1147, 0.0499], ["P", 0.6315, 0.8766, 0.0432], ["As", 0.8822, 0.647, 0.0396], ["In", 0.9895, 0.2557, 0.0218], ["In", 0.2333, 0.0382, 0.012], ["In", 0.0345, 0.7661, 0.9963], ["In", 0.2221, 0.5044, 0.9924], ["In", 0.5535, 0.2581, 0.9822], ["In", 0.7506, 0.9994, 0.9873], ["In", 0.4998, 0.7375, 0.0112], ["In", 0.7462, 0.5448, 0.9902], ["Lu", 0.3763, 0.8266, 0.73], ["O", 0.2905, 0.1384, 0.7604], ["Lu", 0.2452, 0.7029, 0.5698], ["Lu", 0.342, 0.5497, 0.8682], ["O", 0.4552, 0.4033, 0.8858], ["Lu", 0.5857, 0.7805, 0.9256], ["Lu", 0.4332, 0.5186, 0.5448], ["O", 0.8666, 0.5331, 0.6292], ["O", 0.8511, 0.8872, 0.7559], ["Lu", 0.0369, 0.598, 0.8082], ["Lu", 0.7283, 0.8554, 0.555], ["Lu", 0.8629, 0.0492, 0.7318], ["Lu", 0.2137, 0.796, 0.8281], ["O", 0.4598, 0.5588, 0.8142], ["Lu", 0.8766, 0.1255, 0.8495], ["O", 0.0285, 0.4214, 0.7998], ["O", 0.8888, 0.0778, 0.6684], ["O", 0.6229, 0.2275, 0.6508], ["O", 0.1842, 0.8739, 0.6034], ["Lu", 0.6231, 0.824, 0.6487], ["O", 0.884, 0.8495, 0.4798], ["O", 0.5077, 0.2079, 0.7299], ["O", 0.6738, 0.538, 0.8509], ["O", 0.6078, 0.6387, 0.9667], ["Lu", 0.0211, 0.202, 0.6705], ["Lu", 0.2807, 0.2683, 0.8071], ["O", 0.5506, 0.2227, 0.561], ["Lu", 0.2582, 0.1076, 0.6215], ["Lu", 0.4031, 0.5655, 0.6596], ["O", 0.5765, 0.0922, 0.8287], ["O", 0.2045, 0.1915, 0.6718], ["O", 0.3303, 0.8892, 0.7864], ["O", 0.2609, 0.5383, 0.5456], ["O", 0.913, 0.287, 0.8706], ["O", 0.042, 0.7382, 0.7641], ["O", 0.1144, 0.152, 0.9961], ["O", 0.4945, 0.4748, 0.603], ["O", 0.6812, 0.471, 0.6695], ["O", 0.7196, 0.9088, 0.9317], ["Lu", 0.7773, 0.1429, 0.6255], ["O", 0.7174, 0.4438, 0.5679], ["Lu", 0.882, 0.3876, 0.5892], ["O", 0.1053, 0.955, 0.8077], ["Lu", 0.0544, 0.2111, 0.5431], ["Lu", 0.9181, 0.6972, 0.6145], ["O", 0.912, 0.0057, 0.9623], ["Lu", 0.9495, 0.8421, 0.8105], ["Lu", 0.3088, 0.3034, 0.9086], ["O", 0.0537, 0.3614, 0.5801], ["Lu", 0.0679, 0.3665, 0.8608], ["Lu", 0.8047, 0.3186, 0.919], ["Lu", 0.649, 0.1917, 0.7786], ["O", 0.0548, 0.6616, 0.5702], ["Lu", 0.3305, 0.2547, 0.7124], ["O", 0.0557, 0.7588, 0.8525], ["O", 0.2707, 0.4581, 0.9358], ["O", 0.7162, 0.0453, 0.5646], ["Lu", 0.5821, 0.3541, 0.7017], ["O", 0.0017, 0.7586, 0.6658], ["O", 0.5247, 0.4985, 0.7354], ["O", 0.2139, 0.1876, 0.5113], ["O", 0.1176, 0.6282, 0.9729], ["O", 0.3481, 0.1564, 0.852], ["O", 0.7641, 0.3411, 0.4892], ["O", 0.2799, 0.8012, 0.5136], ["Lu", 0.5564, 0.0729, 0.6887], ["Lu", 0.1752, 0.0131, 0.7521], ["Lu", 0.1752, 0.7868, 0.6601], ["O", 0.432, 0.0919, 0.6394], ["Lu", 0.5762, 0.6988, 0.8319], ["Lu", 0.0778, 0.664, 0.9096], ["O", 0.7084, 0.352, 0.7474], ["O", 0.5592, 0.8693, 0.5846], ["O", 0.6837, 0.0487, 0.7368], ["O", 0.6297, 0.3289, 0.9282], ["Lu", 0.385, 0.1961, 0.5259], ["O", 0.5598, 0.5283, 0.4988], ["O", 0.2703, 0.6586, 0.6333], ["O", 0.3307, 0.2329, 0.5852], ["O", 0.413, 0.3764, 0.6714], ["Lu", 0.4595, 0.0256, 0.9502], ["O", 0.9219, 0.2726, 0.9621], ["Lu", 0.6629, 0.8668, 0.7543], ["O", 0.5828, 0.3139, 0.8195], ["O", 0.7367, 0.7313, 0.6071], ["Lu", 0.5545, 0.2312, 0.8757], ["O", 0.9862, 0.3325, 0.7118], ["O", 0.5048, 0.9481, 0.8939], ["Lu", 0.7362, 0.5072, 0.51], ["Lu", 0.0258, 0.1391, 0.942], ["Lu", 0.8519, 0.4319, 0.6885], ["O", 0.9109, 0.8366, 0.5684], ["O", 0.6585, 0.0024, 0.6423], ["O", 0.7742, 0.4978, 0.9285], ["O", 0.0078, 0.044, 0.8863], ["O", 0.1134, 0.209, 0.8167], ["O", 0.4428, 0.1994, 0.9331], ["Lu", 0.9134, 0.8942, 0.9131], ["O", 0.0853, 0.1088, 0.5988], ["O", 0.8364, 0.581, 0.7218], ["Lu", 0.0467, 0.951, 0.5733], ["Lu", 0.9441, 0.7069, 0.5172], ["O", 0.2508, 0.6991, 0.8885], ["Lu", 0.2708, 0.8465, 0.9268], ["O", 0.6066, 0.8648, 0.4997], ["Lu", 0.549, 0.0451, 0.5882], ["O", 0.4456, 0.0237, 0.5297], ["Lu", 0.6596, 0.6157, 0.7129], ["O", 0.8451, 0.1648, 0.7855], ["O", 0.0775, 0.3671, 0.4948], ["O", 0.6101, 0.0958, 0.9765], ["Lu", 0.9086, 0.7387, 0.7218], ["Lu", 0.8259, 0.6236, 0.8751], ["O", 0.248, 0.3946, 0.8525], ["Lu", 0.5882, 0.5035, 0.908], ["O", 0.9174, 0.5241, 0.5213], ["O", 0.731, 0.7799, 0.6982], ["O", 0.0863, 0.6323, 0.4822], ["O", 0.5251, 0.8941, 0.7064], ["O", 0.7295, 0.1515, 0.8835], ["O", 0.8705, 0.2944, 0.6432], ["O", 0.1477, 0.2226, 0.9021], ["O", 0.6321, 0.6896, 0.7699], ["O", 0.2743, 0.9274, 0.8687], ["O", 0.3457, 0.6589, 0.715], ["Lu", 0.1653, 0.0741, 0.8594], ["Lu", 0.3492, 0.5434, 0.7651], ["O", 0.8623, 0.2211, 0.5646], ["O", 0.4908, 0.654, 0.8904], ["Lu", 0.4776, 0.2961, 0.616], ["O", 0.3813, 0.3572, 0.4894], ["O", 0.2386, 0.9032, 0.7026], ["O", 0.2817, 0.0101, 0.9518], ["O", 0.571, 0.8761, 0.8134], ["O", 0.6939, 0.7612, 0.8742], ["O", 0.7593, 0.6946, 0.5169], ["O", 0.2971, 0.3772, 0.7558], ["O", 0.8416, 0.9443, 0.8493], ["O", 0.9074, 0.7186, 0.9216], ["O", 0.4375, 0.8342, 0.9612], ["Lu", 0.6708, 0.9618, 0.8665], ["Lu", 0.0954, 0.493, 0.5422], ["Lu", 0.4264, 0.9897, 0.8335], ["O", 0.0918, 0.8384, 0.9396], ["Lu", 0.9929, 0.27, 0.7709], ["Lu", 0.6153, 0.4654, 0.7942], ["O", 0.0064, 0.5342, 0.873], ["O", 0.4274, 0.6841, 0.5615], ["O", 0.2326, 0.6205, 0.8079], ["O", 0.0266, 0.036, 0.5181], ["Lu", 0.4536, 0.8374, 0.5325], ["O", 0.5532, 0.658, 0.6581], ["Lu", 0.6657, 0.5574, 0.6146], ["O", 0.8745, 0.6756, 0.816], ["O", 0.0346, 0.1118, 0.7324], ["O", 0.6463, 0.136, 0.4764], ["Lu", 0.7094, 0.2096, 0.5316]]}, "structure_after_r2scan": {"lattice_angstrom": [[12.012, 0.0, 0.0], [0.0, 12.012, 0.0], [0.0, 0.0, 32.885]], "sites_fractional": [["In", 0.9915, 0.9774, 0.4624], ["In", 0.2316, 0.2927, 0.464], ["In", 0.0074, 0.4841, 0.457], ["In", 0.2251, 0.732, 0.4613], ["In", 0.5431, 0.0036, 0.4638], ["In", 0.7354, 0.2465, 0.4385], ["In", 0.4844, 0.454, 0.4514], ["In", 0.7414, 0.7765, 0.4594], ["P", 0.1288, 0.3805, 0.4048], ["As", 0.3726, 0.1229, 0.4223], ["P", 0.1243, 0.8711, 0.4141], ["As", 0.3737, 0.6209, 0.4165], ["P", 0.6111, 0.3699, 0.3994], ["As", 0.8889, 0.1176, 0.4115], ["P", 0.625, 0.8782, 0.4066], ["As", 0.8624, 0.6166, 0.4168], ["In", 0.0068, 0.2486, 0.3638], ["In", 0.2503, 0.0024, 0.3696], ["In", 0.9986, 0.7443, 0.3684], ["In", 0.2523, 0.5081, 0.3636], ["In", 0.4846, 0.229, 0.3646], ["In", 0.7501, 0.0027, 0.3639], ["In", 0.5001, 0.7459, 0.3659], ["In", 0.7465, 0.503, 0.3639], ["P", 0.125, 0.125, 0.3196], ["As", 0.375, 0.375, 0.3196], ["P", 0.125, 0.625, 0.3196], ["As", 0.375, 0.875, 0.3196], ["P", 0.625, 0.125, 0.3196], ["As", 0.875, 0.375, 0.3196], ["P", 0.625, 0.625, 0.3196], ["As", 0.875, 0.875, 0.3196], ["In", 0.004, 0.0, 0.2739], ["In", 0.246, 0.25, 0.2739], ["In", 0.004, 0.5, 0.2739], ["In", 0.246, 0.75, 0.2739], ["In", 0.504, 0.0, 0.2739], ["In", 0.746, 0.25, 0.2739], ["In", 0.504, 0.5, 0.2739], ["In", 0.746, 0.75, 0.2739], ["P", 0.125, 0.375, 0.2283], ["As", 0.375, 0.125, 0.2283], ["P", 0.125, 0.875, 0.2283], ["As", 0.375, 0.625, 0.2283], ["P", 0.625, 0.375, 0.2283], ["As", 0.875, 0.125, 0.2283], ["P", 0.625, 0.875, 0.2283], ["As", 0.875, 0.625, 0.2283], ["In", 0.004, 0.25, 0.1826], ["In", 0.246, 0.0, 0.1826], ["In", 0.004, 0.75, 0.1826], ["In", 0.246, 0.5, 0.1826], ["In", 0.504, 0.25, 0.1826], ["In", 0.746, 0.0, 0.1826], ["In", 0.504, 0.75, 0.1826], ["In", 0.746, 0.5, 0.1826], ["P", 0.125, 0.125, 0.137], ["As", 0.375, 0.375, 0.137], ["P", 0.125, 0.625, 0.137], ["As", 0.375, 0.875, 0.137], ["P", 0.625, 0.125, 0.137], ["As", 0.875, 0.375, 0.137], ["P", 0.625, 0.625, 0.137], ["As", 0.875, 0.875, 0.137], ["In", 0.0009, 0.0012, 0.0925], ["In", 0.248, 0.2511, 0.091], ["In", 0.9966, 0.5111, 0.0904], ["In", 0.2471, 0.7484, 0.0922], ["In", 0.5034, 0.0057, 0.088], ["In", 0.739, 0.2548, 0.0905], ["In", 0.507, 0.4946, 0.0901], ["In", 0.7466, 0.7513, 0.0907], ["P", 0.1238, 0.3854, 0.0485], ["As", 0.3911, 0.153, 0.0429], ["P", 0.1374, 0.8883, 0.0487], ["As", 0.3562, 0.603, 0.0462], ["P", 0.6376, 0.3914, 0.0392], ["As", 0.8495, 0.1048, 0.0503], ["P", 0.6325, 0.8761, 0.0444], ["As", 0.8845, 0.6472, 0.0395], ["In", 0.9862, 0.248, 0.022], ["In", 0.2303, 0.0435, 0.007], ["In", 0.0427, 0.7632, 0.998], ["In", 0.2207, 0.5008, 0.9924], ["In", 0.5475, 0.2578, 0.9862], ["In", 0.7468, 0.0022, 0.9853], ["In", 0.4984, 0.7344, 0.0153], ["In", 0.7437, 0.5432, 0.992], ["Lu", 0.3857, 0.8162, 0.7319], ["O", 0.301, 0.1302, 0.7642], ["Lu", 0.2577, 0.6945, 0.5705], ["Lu", 0.3354, 0.5459, 0.8705], ["O", 0.4585, 0.3986, 0.8865], ["Lu", 0.5677, 0.769, 0.9276], ["Lu", 0.4437, 0.5079, 0.5466], ["O", 0.8827, 0.5273, 0.6286], ["O", 0.8531, 0.8876, 0.7553], ["Lu", 0.0209, 0.5882, 0.8062], ["Lu", 0.7376, 0.8468, 0.5555], ["Lu", 0.8651, 0.0517, 0.7333], ["Lu", 0.1994, 0.7942, 0.8262], ["O", 0.4414, 0.5624, 0.8139], ["Lu", 0.8702, 0.1319, 0.8495], ["O", 0.0114, 0.4143, 0.7996], ["O", 0.8913, 0.0729, 0.6692], ["O", 0.6275, 0.2179, 0.6523], ["O", 0.1993, 0.8836, 0.6075], ["Lu", 0.6319, 0.8129, 0.6498], ["O", 0.8905, 0.8486, 0.4819], ["O", 0.5055, 0.1957, 0.7289], ["O", 0.6626, 0.5288, 0.851], ["O", 0.6016, 0.6329, 0.9702], ["Lu", 0.0311, 0.1896, 0.668], ["Lu", 0.3166, 0.2682, 0.8092], ["O", 0.5585, 0.2137, 0.5623], ["Lu", 0.2666, 0.0799, 0.6232], ["Lu", 0.4126, 0.5542, 0.6636], ["O", 0.5748, 0.083, 0.8357], ["O", 0.2149, 0.1664, 0.6739], ["O", 0.333, 0.8719, 0.788], ["O", 0.2706, 0.5298, 0.5483], ["O", 0.9375, 0.2707, 0.8827], ["O", 0.042, 0.7413, 0.7677], ["O", 0.1032, 0.1483, 0.9905], ["O", 0.5037, 0.4651, 0.606], ["O", 0.7017, 0.4586, 0.6743], ["O", 0.655, 0.9313, 0.9352], ["Lu", 0.7826, 0.136, 0.6257], ["O", 0.7258, 0.443, 0.5691], ["Lu", 0.889, 0.3788, 0.588], ["O", 0.1046, 0.9557, 0.804], ["Lu", 0.0641, 0.2064, 0.5441], ["Lu", 0.9302, 0.6928, 0.6148], ["O", 0.8918, 0.0153, 0.9514], ["Lu", 0.9453, 0.8488, 0.8112], ["Lu", 0.3115, 0.2949, 0.9104], ["O", 0.0621, 0.3567, 0.5815], ["Lu", 0.0758, 0.3615, 0.8584], ["Lu", 0.8008, 0.3284, 0.9197], ["Lu", 0.6229, 0.1787, 0.7809], ["O", 0.0676, 0.6597, 0.5711], ["Lu", 0.3317, 0.2461, 0.7135], ["O", 0.0463, 0.7884, 0.8603], ["O", 0.2747, 0.4547, 0.9363], ["O", 0.7239, 0.0367, 0.5653], ["Lu", 0.589, 0.3461, 0.7042], ["O", 0.0149, 0.7521, 0.6663], ["O", 0.5231, 0.4938, 0.7347], ["O", 0.2217, 0.1811, 0.512], ["O", 0.1122, 0.6212, 0.9731], ["O", 0.3507, 0.1491, 0.8568], ["O", 0.7686, 0.3358, 0.4906], ["O", 0.2867, 0.797, 0.5153], ["Lu", 0.563, 0.0628, 0.6884], ["Lu", 0.1827, 0.0101, 0.75], ["Lu", 0.19, 0.7804, 0.6613], ["O", 0.4407, 0.0714, 0.6397], ["Lu", 0.5689, 0.6924, 0.8318], ["Lu", 0.0762, 0.6619, 0.9096], ["O", 0.6824, 0.3364, 0.7595], ["O", 0.5674, 0.8574, 0.5849], ["O", 0.6835, 0.0457, 0.7405], ["O", 0.6267, 0.3336, 0.9356], ["Lu", 0.3927, 0.1867, 0.5268], ["O", 0.5679, 0.5243, 0.4997], ["O", 0.2867, 0.6551, 0.6338], ["O", 0.3389, 0.2104, 0.5871], ["O", 0.4195, 0.3635, 0.6731], ["Lu", 0.4788, 0.0137, 0.9498], ["O", 0.9052, 0.2807, 0.9666], ["Lu", 0.6675, 0.8601, 0.7546], ["O", 0.5075, 0.2952, 0.8135], ["O", 0.7466, 0.7209, 0.609], ["Lu", 0.5472, 0.2333, 0.8774], ["O", 0.0091, 0.3291, 0.7081], ["O", 0.479, 0.9138, 0.8914], ["Lu", 0.7442, 0.5038, 0.5108], ["Lu", 0.0118, 0.1591, 0.9355], ["Lu", 0.8805, 0.4353, 0.6851], ["O", 0.9198, 0.8312, 0.5698], ["O", 0.6681, 0.9913, 0.643], ["O", 0.7702, 0.5066, 0.9287], ["O", 0.013, 0.0494, 0.8827], ["O", 0.129, 0.2177, 0.8155], ["O", 0.4516, 0.1904, 0.9334], ["Lu", 0.9502, 0.8941, 0.9093], ["O", 0.0887, 0.1048, 0.6015], ["O", 0.8562, 0.576, 0.7244], ["Lu", 0.0548, 0.947, 0.5748], ["Lu", 0.9545, 0.7033, 0.517], ["O", 0.244, 0.6967, 0.8872], ["Lu", 0.2803, 0.8489, 0.9237], ["O", 0.6193, 0.8579, 0.5003], ["Lu", 0.5551, 0.0331, 0.5882], ["O", 0.4556, 0.0138, 0.5288], ["Lu", 0.6728, 0.6044, 0.717], ["O", 0.8662, 0.1647, 0.7857], ["O", 0.0865, 0.3607, 0.4966], ["O", 0.6031, 0.097, 0.9879], ["Lu", 0.9177, 0.739, 0.7214], ["Lu", 0.8181, 0.6281, 0.877], ["O", 0.2549, 0.3885, 0.8536], ["Lu", 0.584, 0.5008, 0.9112], ["O", 0.9274, 0.5198, 0.5216], ["O", 0.7394, 0.7682, 0.7], ["O", 0.0963, 0.6273, 0.4831], ["O", 0.5343, 0.8843, 0.7072], ["O", 0.7259, 0.2024, 0.8766], ["O", 0.8763, 0.2886, 0.6431], ["O", 0.1533, 0.2232, 0.9021], ["O", 0.6292, 0.6849, 0.771], ["O", 0.2628, 0.9268, 0.8658], ["O", 0.3372, 0.6531, 0.7157], ["Lu", 0.1684, 0.0801, 0.8563], ["Lu", 0.3253, 0.5417, 0.7663], ["O", 0.8709, 0.2132, 0.5641], ["O", 0.4826, 0.6441, 0.8919], ["Lu", 0.4825, 0.284, 0.6174], ["O", 0.3893, 0.3538, 0.4925], ["O", 0.2528, 0.8972, 0.7031], ["O", 0.2977, 0.0082, 0.9513], ["O", 0.573, 0.8701, 0.8127], ["O", 0.6843, 0.7562, 0.8771], ["O", 0.7706, 0.6897, 0.5174], ["O", 0.2907, 0.3725, 0.7553], ["O", 0.8346, 0.9503, 0.852], ["O", 0.9052, 0.7229, 0.9222], ["O", 0.4313, 0.8258, 0.9659], ["Lu", 0.6624, 0.9409, 0.8669], ["Lu", 0.1044, 0.4877, 0.5432], ["Lu", 0.419, 0.9802, 0.8348], ["O", 0.1026, 0.8381, 0.9428], ["Lu", 0.0139, 0.2632, 0.7681], ["Lu", 0.5823, 0.448, 0.7977], ["O", 0.0075, 0.5349, 0.8714], ["O", 0.4379, 0.6746, 0.5609], ["O", 0.2088, 0.6113, 0.8085], ["O", 0.0352, 0.0313, 0.52], ["Lu", 0.4658, 0.8264, 0.5314], ["O", 0.5638, 0.6457, 0.6617], ["Lu", 0.6763, 0.5467, 0.6183], ["O", 0.8717, 0.6836, 0.8193], ["O", 0.0419, 0.1046, 0.7296], ["O", 0.6499, 0.1321, 0.4764], ["Lu", 0.7157, 0.1991, 0.5316]]}, "definitions": "The barrier for holes is the channel's valence edge less the insulator's, and that for electrons is the insulator's conduction edge less the channel's. By our own rule, the glass's valence edge passes over one filled level for every 20 anions, which in oxides usually puts it 0.2 to 0.7 eV under the highest, and with nitrogen can put it further. Its conduction edge passes over up to as many empty levels that are spread over fewer than ten atoms.", "run_times": ["r²SCAN and HSE06 on the channel's crystal in our DFT code (8 atoms): 118 s on 16 vCPUs (AMD EPYC).", "melt, quench and vibrations of the glass with PET-MAD, 6 runs (100 atoms): 776 to 1,995 s each on 4 vCPUs (AMD EPYC, Intel Xeon).", "r²SCAN relaxation of the glass in our DFT code, 6 runs (100 atoms): 135 to 831 s each on 16 vCPUs (AMD EPYC).", "levels of the glass in our DFT code, once with HSE06 and twice with dielectric-dependent PBE0, 6 runs (100 atoms): 531 to 915 s each on 16 vCPUs (AMD EPYC, Intel Xeon).", "melt and quench of the insulator on the channel with PET-MAD, 10 runs (245 atoms): 1,055 to 3,282 s each on 16 vCPUs (AMD EPYC, Intel Xeon).", "r²SCAN relaxation of the stack in our DFT code, 10 runs (245 atoms): 354 to 1,009 s each on 16 vCPUs (AMD EPYC, Intel Xeon)."]}